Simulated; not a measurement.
{"formula": "La(SO4)Cl", "space_group": "P2_1/c", "property": "surface energy and band edges", "of": {"face": "(0 1 0)", "termination": "O (out of SO2), with Cl at 1.02 Å, SO (out of SO2) at 1.42 Å, O at 1.98 Å, O at 2.23 Å, La at 2.32 Å, La at 3.24 Å, O at 3.33 Å, O at 3.57 Å and SO2 at 4.13 Å beneath it as cut"}, "method": {"name": "r²SCAN on a slab, with HSE06 for the band edges that are marked so", "program": "dft", "known_error": "In our tests on ten faces, ionisation energies were on average 0.4 eV off in HSE06 and 0.8 in r²SCAN, and up to 1.1 and 1.7 too low (MgO), and seven faces' affinities 0.3 and 0.4 eV off on average, and up to 0.9 and 1.2; the surface energy is untested."}, "notes": ["The band edges are the crystal's own, and leave out the face's states in the gap.", "The cut isn't flat, but goes round some atoms.", "The cut breaks 7.5 La–O (2.49 to 2.56 Å) and 3.7 La–Cl (2.96 Å) bonds per nm², for the two new faces together.", "The slab is bare and stoichiometric. A learned potential (PET-OMat) chose its cut and starting positions, from which r²SCAN relaxed it, with its middle held. A reconstruction may have been missed.", "The remaining notes are on the crystal's structure and ground state.", "The gap in r²SCAN is typically 20 to 30% too narrow, by our tests."], "values": {"surface_energy_J_per_m2": 0.63, "ionisation_energy_eV": 8.8, "electron_affinity_eV": 3.95, "ionisation_energy_hse06_eV": 9.46, "electron_affinity_hse06_eV": 2.95, "gap_at_face_eV": 3.99, "filled_surface_states_above_valence_top_eV": 0.72, "empty_surface_states_below_conduction_bottom_eV": 0.14, "tensile_surface_stress_averaged_over_directions_N_per_m": 1.2, "outer_atoms_move_out_from_slab_middle_A": {"O": -0.04}}, "structure": {"cell": {"a": 6.779, "b": 8.196, "c": 8.654, "beta": 114.05}, "sites": [["La", "4e", 0.1185, 0.1939, 0.2284], ["S", "4e", 0.2763, 0.5823, 0.0647], ["Cl", "4e", 0.231, 0.0348, 0.9709], ["O", "4e", 0.1312, 0.6826, 0.1156], ["O", "4e", 0.1763, 0.5854, 0.8739], ["O", "4e", 0.2841, 0.089, 0.6175], ["O", "4e", 0.4921, 0.6529, 0.1274]], "relaxed_in": "r²SCAN", "starting_structure": "a calculated one from the Materials Project", "slab": {"atoms": 84, "thickness_A": 24.6, "surface_cell": {"a": 6.78, "b": 8.55, "gamma": 112.4}}}, "ground_state": {"method": "r²SCAN", "program": "dft", "energy_above_hull_meV_per_atom": 0, "magnetic_order": "none"}, "notes_on_the_results": {"notes": ["Another cut of this face gives 0.57 J/m²."]}, "run_times": {"this_property": ["The learned potential PET-OMat, first guess at the structure, which DFT may not use (28 atoms): 8 s on 4 vCPUs (Intel Xeon).", "The learned potential PET-OMat, screening and relaxations of candidate slabs, 3 runs (at most 128 atoms): from 4.0 min (1 face) to 24 min (13 faces) on 16 vCPUs (AMD EPYC), summing to 33 min.", "r²SCAN relaxation in a fixed cell, 8 runs (cell with vacuum): from 28 s (56 atoms, 6 k-points, 9 steps) to 2.0 min (140 atoms, 4 k-points, 7 steps) on 16 vCPUs (AMD EPYC), summing to 7.0 min.", "r²SCAN single point, 11 runs (cell with vacuum): from 13 s (56 atoms, 4 k-points) to 43 s (140 atoms, 4 k-points) on 16 vCPUs (AMD EPYC), summing to 4.3 min.", "r²SCAN single point, 4 runs: from 19 s (28 atoms, 3×3×3 k-mesh) to 23 s (56 atoms, 4 k-points, cell with vacuum) on 4 vCPUs (AMD EPYC), summing to 86 s.", "r²SCAN single point with band energies, 4 runs (cell with vacuum): from 46 s (84 atoms, 9 k-points, bands at 16 k-points) to 2.6 min (140 atoms, 4 k-points, bands at 14 k-points) on 16 vCPUs, summing to 5.9 min.", "r²SCAN single point with band energies (28 atoms, 20 k-points, bands at 1 k-point): 13 s on 4 vCPUs (AMD EPYC).", "HSE06 single point with band energies (28 atoms, 20 k-points, bands at 4 k-points): 27 s on 16 vCPUs (AMD EPYC).", "HSE06 single point, 4 runs (4 k-points, cell with vacuum): from 38 s (56 atoms) to 2.9 min (84 atoms) on 16 vCPUs (AMD EPYC), summing to 5.4 min.", "Together these used 15 vCPU-hours.", "These runs were for 4 cuts of its faces together."]}}